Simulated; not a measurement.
{"subject": "A step of wet etching: the Si–N bond of Si(OH)₃–NH₂, attacked in water by F⁻, with 6 further water molecules", "context": "The cluster is a free molecule that stands for one site of silicon nitride, with no lattice to hold it. The etchant is met in ammonium fluoride and buffered HF. Clusters and etchants are crossed systematically, so this needn't be a workable etch, and one step's rate isn't a film's etch rate.", "cluster_smiles": "O[Si:1](O)(O)[NH2:2]", "etchant_smiles": "[F-:3]", "numbered_atoms": "1 is the centre, 2 leaves it, and 3 or an atom like it attacks. Protons on N, O, S and halogens are free to move, so the names are of the starting forms.", "total_charge": -1, "method": {"search": "A learned potential (OrbMol-v2), with a correction for the solvent that we fitted to DFT, searched at random for the complexes, intermediates and saddles, with protons passing directly or by way of the other molecules. It kept only paths on which the named etchant breaks the named bond, though a water may bind the centre too, and which leave the cluster's other bonds whole. So an attack by another of the molecules, on another bond or on a capping group may be faster. Most of that search ran on a quicker network that we taught to copy the potential, which then refined the lowest. All structures are closed shells, so no path by way of radicals, or of the solid's own electrons and holes, was searched.", "structures_and_vibrations": "B3LYP-D4 in PySCF, in a C-PCM continuum of water with SMD's radii (but at least 2 Å for metals), then converged the lowest candidates, followed each saddle downhill to both its ends by relaxations in short steps, and gave the vibrations, by differences of its forces. Its basis is def2-SVP on H to F, and def2-TZVP on heavier atoms without the main groups' f functions, with diffuse functions on N, chalcogens and halogens. Every structure, vibration and energy here is from DFT or beyond. ", "energies": "Final energies are single points by PySCF, in the def2-TZVPD basis with density fitting, in SMD's continuum of water at 25 °C, with SMD18's radii for Br and I and at least 2 Å for each metal. Elements past Kr have def2's scalar-relativistic core potentials, and there is no other relativity, no spin–orbit coupling and no counterpoise correction. The second continuum is C-PCM, with 1.2 times the van der Waals radii (1.32 Å for H, and at least 2.4 Å for metals) and no surface tensions. The values in a vacuum are on the same structures. There most ions with two or more negative charges don't bind their last electrons, which only the basis holds in. CCSD(T) is a composite estimate of its basis limit in a vacuum, with ωB97M-V's solvation energy added: Hartree–Fock in quadruple zeta, MP2's correlation extrapolated from triple and quadruple zeta (both by PySCF), and Psi4's DLPNO-CCSD(T) less its local MP2 in triple zeta, with its normal cut-offs, but for a tight one on pairs and looser ones on triples. The bases are jun-cc-pV(n+d)Z for H, B to F and Al to Cl, cc-pwCVnZ for the d block, and aug-cc-pwCVnZ less its highest diffuse shell for the heavier p block, with core potentials from Cu on. The d block's outer cores and the heavier p block's d shells are correlated, and other cores are frozen. On 14 small reactions of ours, the local approximation was 0.014 eV (0.6% of their mean size) from canonical CCSD(T) on average, and at most 0.04 eV (3%), and bound every complex a little too weakly.", "charges_and_bond_orders": "Charges, Wiberg's bond orders (both in intrinsic atomic orbitals) and frontier levels are ωB97M-V's in SMD. Atoms are numbered by their lines in that point's own structure, and angles are in degrees.", "free_energies": "A free energy adds to each method's energy the zero-point and thermal terms of a rigid rotor and harmonic oscillator, with Grimme's free-rotor entropy for soft modes, at 1 mol/L. Each state is the lowest arrangement that was found for it, with no symmetry number or entropy of conformers, so values are for one bond. Changes of conformer and of hydrogen bonds, the moves of protons away from an intermediate's centre or within the reactants' and products' complexes, and a metal's uptake of water are all taken to be fast.", "barriers_and_rates": "The barrier is the largest rise in free energy along the path, from the separate reactants, their complex, or any intermediate that is reached before that rise's top. B3LYP-D4, with estimated thermal terms, judges which minima off the path are so reached. But where such a minimum seemed deep enough to raise the barrier, and its way in lay within about 30 kJ/mol of that top, ωB97M-V at 25 °C settles it for all methods. Every method's barrier is along the path that is lowest by ωB97M-V, which needn't be its own lowest. Rates are Eyring's, with no tunnelling or recrossing. The continuum is that of pure water at 25 °C at every temperature, which is a rough stand-in for a hot or concentrated bath, and its own entropy is counted in the energy. Bringing molecules together costs a gas's entropy here, so a barrier from the separate reactants probably grows too fast with temperature, by roughly 15 kJ/mol in 100 K, and these rates give no reliable activation energy."}, "known_errors": "These calculations missed their check against measurements, in every method. On 31 measured rates of molecules in water, ωB97M-V's barriers are 13 kJ/mol (17%) off on average, which is over a hundredfold in rate. It orders 49 of 53 clearly different pairs of molecules' rates rightly, but its differences are about as far off as the measured ones are large. Against 19 etch rates of Si, Ge and their compounds, each taken as one site's barrier, it's 27 kJ/mol (30%) off, and orders only 16 of 21 clear pairs rightly, so it doesn't predict selectivities. Its 22 activation energies are 30 kJ/mol (51%) too low on average. No molecule tested an oxidation, fluoride's attack on Si, or any bond of Si or Ge but Si–O, and nothing tested HfO₂, ZrO₂, a low-k film or any III–V compound but AlN. For Si–N bonds, ωB97M-V's barriers are 38 kJ/mol (40%) too low on average against six etch rates of silicon nitride, and they wrongly make it faster than silica in dilute HF. In our own tests, three new searches in place of the one, with an earlier and less thorough way of following them up, moved 102 barriers by 4 kJ/mol (6%) on average, 13 of them by over 10, and by at most 26. Converging and vibrating the structures again in a triple-zeta basis on every atom moved 21 smaller cases' barriers by 1.2 kJ/mol (1.4%) on average, and by at most 4. The forces leave out the grid's response. Adding it, on a finer grid, moved 34 structures' free energies by 0.3 kJ/mol on average (0.4% of a typical barrier), and by at most 3.", "separate_reactants": {"about": "The zero of every level is the cluster alone at 1 mol/L, and the etchant together with its waters at 1 mol/L, each in the continuum. The etchant's waters are arranged as in a further search, for forms with fewer hydrogen bonds, whose softer vibrations lower the free energy. ", "cluster": {"centre": "Si2", "centre's_charge": 1.91, "centre's_neighbours": [{"atoms": "Si2–N1", "group": "NH₂, which leaves", "length_ang": 1.694, "bond_order": 0.83, "charge": -1.07, "hydrogen_bonds_accepted": 0}, {"atoms": "Si2–O3", "group": "OH", "length_ang": 1.649, "bond_order": 0.73, "charge": -0.92, "hydrogen_bonds_accepted": 0, "angle_from_the_leaving_atom": 118}, {"atoms": "Si2–O4", "group": "OH", "length_ang": 1.646, "bond_order": 0.74, "charge": -0.92, "hydrogen_bonds_accepted": 0, "angle_from_the_leaving_atom": 104}, {"atoms": "Si2–O5", "group": "OH", "length_ang": 1.644, "bond_order": 0.73, "charge": -0.92, "hydrogen_bonds_accepted": 0, "angle_from_the_leaving_atom": 111}], "highest_filled_eV": -10.012, "lowest_empty_eV": 0.642}, "etchant_with_its_waters": {"molecules": "F⁻ + 6 H₂O", "highest_filled_eV": -11.14, "imaginary_modes_counted_as_real_per_cm": ["4i"]}}, "mechanism": "associative: the centre takes a new group, and the bond breaks afterwards", "lowest_path_found": [{"point": "the reactants' complex", "molecules": "SiH₅NO₃ + F⁻ + 6 H₂O", "free_energy_at_25_C_kJ_per_mol": {"ωB97M-V": 32.8, "PBE0-D3(BJ)": 18.0, "r²SCAN-D4": 13.2, "LC-ωPBE-D3(BJ)": 33.0, "ωB97M-V in C-PCM": 23.2}, "energy_without_thermal_terms_by_ωB97M-V_kJ_per_mol": -60.3, "centre": "Si2", "centre's_charge": 1.87, "centre's_neighbours": [{"atoms": "Si2–N5", "group": "NH₃, which leaves", "length_ang": 1.858, "bond_order": 0.49, "charge": -0.81, "hydrogen_bonds_accepted": 0}, {"atoms": "Si2–O1", "group": "OH", "length_ang": 1.624, "bond_order": 0.79, "charge": -0.96, "hydrogen_bonds_accepted": 0, "angle_from_the_leaving_atom": 103}, {"atoms": "Si2–O3", "group": "OH", "length_ang": 1.631, "bond_order": 0.78, "charge": -0.94, "hydrogen_bonds_accepted": 0, "angle_from_the_leaving_atom": 104}, {"atoms": "Si2–O4", "group": "O", "length_ang": 1.578, "bond_order": 0.97, "charge": -1.05, "hydrogen_bonds_accepted": 3, "angle_from_the_leaving_atom": 106}]}, {"point": "saddle 1", "what": "Between the two ends of its descents, Si2–F6 forms.", "unstable_mode_per_cm": "187i", "that_mode_mostly_changes": ["Si2–F6"], "free_energy_at_25_C_kJ_per_mol": {"ωB97M-V": 56.0, "PBE0-D3(BJ)": 51.5, "r²SCAN-D4": 41.9, "LC-ωPBE-D3(BJ)": 59.8, "ωB97M-V in C-PCM": 50.7}, "energy_without_thermal_terms_by_ωB97M-V_kJ_per_mol": -34.2, "centre": "Si2", "centre's_charge": 1.85, "centre's_neighbours": [{"atoms": "Si2–N5", "group": "NH₃, which leaves", "length_ang": 1.895, "bond_order": 0.47, "charge": -0.78, "hydrogen_bonds_accepted": 0}, {"atoms": "Si2–O1", "group": "OH", "length_ang": 1.653, "bond_order": 0.73, "charge": -0.92, "hydrogen_bonds_accepted": 0, "angle_from_the_leaving_atom": 92}, {"atoms": "Si2–O3", "group": "OH", "length_ang": 1.645, "bond_order": 0.75, "charge": -0.93, "hydrogen_bonds_accepted": 0, "angle_from_the_leaving_atom": 94}, {"atoms": "Si2–O4", "group": "O", "length_ang": 1.585, "bond_order": 0.94, "charge": -1.04, "hydrogen_bonds_accepted": 3, "angle_from_the_leaving_atom": 102}, {"atoms": "Si2–F6", "group": "F", "length_ang": 2.327, "bond_order": 0.18, "charge": -0.68, "hydrogen_bonds_accepted": 2, "angle_from_the_leaving_atom": 168}]}, {"point": "intermediate 1", "what": "an adduct", "molecules": "SiH₅NO₃F⁻ + 6 H₂O", "free_energy_at_25_C_kJ_per_mol": {"ωB97M-V": 21.8, "PBE0-D3(BJ)": 16.5, "r²SCAN-D4": 8.2, "LC-ωPBE-D3(BJ)": 25.3, "ωB97M-V in C-PCM": 15.9}, "energy_without_thermal_terms_by_ωB97M-V_kJ_per_mol": -72.1, "centre": "Si2", "centre's_charge": 1.85, "centre's_neighbours": [{"atoms": "Si2–N5", "group": "NH₃, which leaves", "length_ang": 1.984, "bond_order": 0.4, "charge": -0.77, "hydrogen_bonds_accepted": 0}, {"atoms": "Si2–O1", "group": "OH", "length_ang": 1.683, "bond_order": 0.69, "charge": -0.93, "hydrogen_bonds_accepted": 0, "angle_from_the_leaving_atom": 85}, {"atoms": "Si2–O3", "group": "OH", "length_ang": 1.696, "bond_order": 0.66, "charge": -0.9, "hydrogen_bonds_accepted": 1, "angle_from_the_leaving_atom": 85}, {"atoms": "Si2–O4", "group": "O", "length_ang": 1.61, "bond_order": 0.86, "charge": -1.04, "hydrogen_bonds_accepted": 3, "angle_from_the_leaving_atom": 93}, {"atoms": "Si2–F6", "group": "F", "length_ang": 1.765, "bond_order": 0.46, "charge": -0.63, "hydrogen_bonds_accepted": 1, "angle_from_the_leaving_atom": 170}], "imaginary_modes_counted_as_real_per_cm": ["9i"]}, {"point": "saddle 2", "what": "Between the two ends of its descents, Si2–N5 breaks.", "unstable_mode_per_cm": "158i", "that_mode_mostly_changes": ["Si2–N5"], "free_energy_at_25_C_kJ_per_mol": {"ωB97M-V": 24.8, "PBE0-D3(BJ)": 21.8, "r²SCAN-D4": 11.3, "LC-ωPBE-D3(BJ)": 32.2, "ωB97M-V in C-PCM": 16.7}, "energy_without_thermal_terms_by_ωB97M-V_kJ_per_mol": -61.8, "centre": "Si2", "centre's_charge": 1.87, "centre's_neighbours": [{"atoms": "Si2–N5", "group": "NH₃, which leaves", "length_ang": 2.314, "bond_order": 0.25, "charge": -0.8, "hydrogen_bonds_accepted": 0}, {"atoms": "Si2–O1", "group": "OH", "length_ang": 1.667, "bond_order": 0.7, "charge": -0.91, "hydrogen_bonds_accepted": 1, "angle_from_the_leaving_atom": 85}, {"atoms": "Si2–O3", "group": "O", "length_ang": 1.604, "bond_order": 0.88, "charge": -1.04, "hydrogen_bonds_accepted": 3, "angle_from_the_leaving_atom": 86}, {"atoms": "Si2–O4", "group": "OH", "length_ang": 1.671, "bond_order": 0.71, "charge": -0.92, "hydrogen_bonds_accepted": 0, "angle_from_the_leaving_atom": 84}, {"atoms": "Si2–F6", "group": "F", "length_ang": 1.684, "bond_order": 0.52, "charge": -0.65, "hydrogen_bonds_accepted": 0, "angle_from_the_leaving_atom": 174}]}, {"point": "the products' complex", "molecules": "SiH₂O₃F⁻ + NH₃ + 6 H₂O", "free_energy_at_25_C_kJ_per_mol": {"ωB97M-V": -11.1, "PBE0-D3(BJ)": -22.9, "r²SCAN-D4": -29.1, "LC-ωPBE-D3(BJ)": -6.2, "ωB97M-V in C-PCM": -25.8}, "energy_without_thermal_terms_by_ωB97M-V_kJ_per_mol": -90.8, "centre": "Si2", "centre's_charge": 1.92, "centre's_neighbours": [{"atoms": "Si2–N5", "group": "NH₃, which leaves", "length_ang": 3.692, "bond_order": 0, "charge": -0.81, "hydrogen_bonds_accepted": 1}, {"atoms": "Si2–O1", "group": "OH", "length_ang": 1.636, "bond_order": 0.75, "charge": -0.94, "hydrogen_bonds_accepted": 1}, {"atoms": "Si2–O3", "group": "O", "length_ang": 1.589, "bond_order": 0.92, "charge": -1.05, "hydrogen_bonds_accepted": 3}, {"atoms": "Si2–O4", "group": "OH", "length_ang": 1.64, "bond_order": 0.75, "charge": -0.95, "hydrogen_bonds_accepted": 0}, {"atoms": "Si2–F6", "group": "F", "length_ang": 1.635, "bond_order": 0.58, "charge": -0.61, "hydrogen_bonds_accepted": 0}]}], "barrier": {"at_25_C_kJ_per_mol": {"ωB97M-V": 56.0, "PBE0-D3(BJ)": 51.5, "r²SCAN-D4": 41.9, "LC-ωPBE-D3(BJ)": 59.8, "ωB97M-V in C-PCM": 50.7}, "range_over_the_methods_kJ_per_mol": 17.9, "that_range_as_percent_of_ωB97M-V's_barrier": 32, "by_ωB97M-V_it_runs": "from the separate reactants to saddle 1", "its_parts_by_ωB97M-V_kJ_per_mol": {"energy_in_a_vacuum": -36.9, "the_continuum": 2.8, "zero_point_energy": 24.6, "thermal_enthalpy": -9.5, "minus_T_times_entropy": 75.0}, "the_same_rise_by_the_structures'_B3LYP-D4_kJ_per_mol": 47.1}, "rates": [{"celsius": 25, "barrier_by_ωB97M-V_kJ_per_mol": 56.0, "log10_of_the_rate_per_second_with_1_mol_per_L_of_etchant": {"ωB97M-V": 3.0, "PBE0-D3(BJ)": 3.8, "r²SCAN-D4": 5.5, "LC-ωPBE-D3(BJ)": 2.3, "ωB97M-V in C-PCM": 3.9}, "log10_of_the_dilute_rate_constant_from_the_separate_reactants_by_ωB97M-V_L_per_mol_s": 3.0}, {"celsius": 80, "barrier_by_ωB97M-V_kJ_per_mol": 69.5, "log10_of_the_rate_per_second_with_1_mol_per_L_of_etchant": {"ωB97M-V": 2.6, "PBE0-D3(BJ)": 3.3, "r²SCAN-D4": 4.7, "LC-ωPBE-D3(BJ)": 2.0, "ωB97M-V in C-PCM": 3.4}}], "net_reaction": {"about": "That bond's reaction with the neutral reagent, between separate molecules in the continuum with no explicit water, each at 1 mol/L but for water, which is pure. Against eight measured equilibria, ωB97M-V's net reactions are 28 kJ/mol (109%) too favourable for the four in which HF replaces a borate's OH, and 6 (47%) off on average for the rest. Against the NBS tables (Wagman et al., J. Phys. Chem. Ref. Data 11, Suppl. 2, 1982), ωB97M-V in SMD hydrates a lone HF 14 kJ/mol (43%) too weakly, and a water 4 kJ/mol (16%) too strongly, which by itself makes the side with HF too high.", "smiles": "F + N[Si](O)(O)O >> N + O[Si](O)(O)F", "free_energy_at_25_C_kJ_per_mol": {"ωB97M-V": -78.5, "PBE0-D3(BJ)": -75.1, "r²SCAN-D4": -83.5, "LC-ωPBE-D3(BJ)": -74.2, "CCSD(T)": -80.0, "ωB97M-V in C-PCM": -81.8}, "energy_without_thermal_terms_by_ωB97M-V_kJ_per_mol": -76.3}, "other_saddles_or_held_points": {"about": "These are the structures' own B3LYP-D4 energies, with no thermal terms, above the reactants' complex. None is on the paths above.", "list": [{"between": ["intermediate 1", "an adduct"], "is_a_saddle": true, "energy_kJ_per_mol": 28.7, "changing_bonds_ang": ["O–H 1.19", "O–H 1.24"]}, {"between": ["the reactants' complex", "an adduct"], "is_a_saddle": true, "energy_kJ_per_mol": 53.3, "changing_bonds_ang": ["Si–F 2.28"]}, {"between": ["an adduct", "an adduct"], "is_a_saddle": true, "energy_kJ_per_mol": 54.8, "changing_bonds_ang": ["N–H 1.32", "O–H 1.20"]}]}, "starts_in_the_search": 9517, "series": ["Si–NH₂, with NH₂ or OH on the centre, in which what changes is the number of OH groups on the centre", "Si(OH)₃ bound to N, in which what changes is the group that leaves", "M(OH)₃–NH₂, in which what changes is the element M", "Si(OH)₃–NH₂ with each etchant"], "structures_ang": {"the separate cluster": ["N -0.417 1.092 0.897", "Si 0.075 -0.104 -0.197", "O 1.586 -0.743 -0.027", "O -1.065 -1.280 -0.042", "O 0.206 0.508 -1.717", "H -0.840 0.843 1.788", "H 0.068 1.985 0.951", "H 1.810 -1.150 0.822", "H -0.874 -2.156 -0.409", "H -0.549 1.004 -2.066"], "the reactants' complex": ["O -2.013 -0.584 0.762", "Si -1.072 0.677 0.358", "O -1.706 1.969 1.125", "O 0.496 0.503 0.407", "N -1.494 0.953 -1.430", "F -1.605 -2.795 -0.390", "O 0.818 -3.384 0.267", "O -0.047 4.065 1.490", "O 1.369 -1.382 2.190", "O 1.720 -1.205 -1.308", "O 2.098 2.552 0.796", "O -0.769 -1.552 -2.568", "H -1.850 -1.483 0.325", "H -1.121 2.759 1.282", "H -1.144 -2.089 -1.822", "H -0.958 1.722 -1.849", "H -2.487 1.167 -1.578", "H -0.143 -3.239 0.025", "H 0.963 -4.341 0.250", "H 0.810 3.616 1.263", "H 0.034 4.310 2.425", "H 1.064 -0.652 1.595", "H -1.277 0.087 -1.983", "H 1.592 -2.049 -0.826", "H 1.309 -0.536 -0.699", "H 2.491 2.786 -0.058", "H 1.517 1.751 0.612", "H 0.174 -1.445 -2.304", "H 1.230 -2.181 1.641"], "saddle 1": ["O -2.556 -0.907 0.137", "Si -1.496 0.360 0.191", "O -1.606 1.381 1.477", "O -0.147 0.330 -0.641", "N -2.603 1.429 -0.914", "F -0.566 -1.116 1.731", "O 1.045 -2.833 0.594", "O 3.370 -1.315 0.949", "O 2.046 1.130 0.591", "O 0.678 0.752 3.031", "O 0.605 -1.816 -1.980", "O 0.276 1.926 -2.742", "H -2.256 -1.615 0.731", "H -0.896 1.290 2.149", "H 0.103 1.322 -1.967", "H -2.188 2.352 -1.085", "H -3.533 1.592 -0.512", "H 0.907 -2.629 -0.358", "H 0.424 -2.206 1.053", "H 2.995 -0.418 0.810", "H 2.589 -1.908 0.842", "H 1.219 0.854 0.088", "H -2.751 1.002 -1.835", "H 1.293 1.041 2.323", "H 0.300 -0.087 2.658", "H -0.174 -2.169 -2.433", "H 0.280 -0.994 -1.502", "H 0.251 1.344 -3.515", "H 2.393 1.908 0.130"], "intermediate 1": ["O -2.208 -1.818 0.105", "Si -1.127 -0.587 0.485", "O -1.625 0.638 1.547", "O 0.289 -0.467 -0.273", "N -2.083 0.461 -0.902", "F -0.533 -1.516 1.863", "O 1.107 -3.691 1.455", "O 0.127 2.834 1.268", "O 2.158 0.966 0.884", "O -0.481 3.142 -1.454", "O 1.722 -2.530 -1.004", "O 0.813 0.888 -2.440", "H -2.104 -2.604 0.660", "H -1.445 0.420 2.474", "H 0.605 0.345 -1.610", "H -3.079 0.571 -0.695", "H -2.019 0.004 -1.815", "H 1.427 -3.398 0.572", "H 0.505 -2.963 1.709", "H 0.940 2.280 1.198", "H -0.576 2.164 1.415", "H 1.460 0.360 0.478", "H -1.691 1.404 -1.019", "H -0.239 3.110 -0.500", "H 0.045 2.414 -1.861", "H 1.172 -1.728 -0.725", "H 2.631 -2.200 -1.068", "H 1.777 0.974 -2.450", "H 2.432 0.527 1.703"], "saddle 2": ["O -0.342 -1.673 -0.957", "Si 1.084 -0.811 -0.926", "O 1.065 0.730 -0.480", "O 2.513 -1.676 -0.951", "N 1.109 -1.298 1.337", "F 1.100 -0.640 -2.601", "O -2.767 0.419 0.900", "O -1.900 -2.141 1.280", "O 3.224 1.752 0.648", "O -0.443 2.236 -2.023", "O -2.317 0.162 -1.862", "O -0.367 1.599 1.533", "H -0.793 -1.904 -0.113", "H 0.199 1.266 0.763", "H 2.852 -1.987 -0.103", "H 1.918 -0.852 1.776", "H 1.134 -2.288 1.594", "H -2.720 0.387 -0.084", "H 0.283 -0.900 1.787", "H -2.300 -1.234 1.209", "H -2.619 -2.752 1.060", "H 2.424 1.352 0.192", "H 3.931 1.710 -0.012", "H -0.716 2.985 -1.473", "H 0.180 1.696 -1.439", "H -1.745 0.955 -1.992", "H -1.673 -0.554 -1.665", "H -0.375 2.563 1.444", "H -1.939 0.898 1.159"], "the products' complex": ["O -0.501 -1.916 -0.507", "Si 0.799 -0.976 -0.825", "O 0.554 0.592 -0.751", "O 2.042 -1.510 0.104", "N -1.299 -2.044 2.018", "F 1.163 -1.386 -2.366", "O -3.173 0.538 1.297", "O 4.030 0.291 0.566", "O 2.575 2.266 -0.612", "O -1.453 1.623 -2.138", "O -2.889 -0.608 -1.279", "O -0.564 1.532 1.479", "H -0.785 -2.000 0.482", "H -0.122 1.166 0.658", "H 2.790 -0.882 0.274", "H -2.046 -1.347 2.095", "H -0.575 -1.783 2.691", "H -3.152 0.118 0.408", "H -1.683 -2.940 2.327", "H 3.619 1.075 0.116", "H 4.828 0.093 0.053", "H 2.854 2.485 -1.514", "H 1.787 1.648 -0.720", "H -0.655 1.255 -1.652", "H -1.203 1.623 -3.073", "H -2.497 0.199 -1.686", "H -2.100 -1.154 -1.066", "H -0.079 1.138 2.219", "H -2.265 0.904 1.403"]}, "run_times": ["search by a learned potential (OrbMol-v2) plus a model of solvation (29 atoms): 552 s on 32 vCPUs (Intel Xeon).", "convergence of saddles, with the descents to their ends, by B3LYP-D4 in C-PCM water, in PySCF, 5 runs (29 atoms): 435 to 779 s each on 8 vCPUs (Intel Xeon).", "relaxation of the lowest candidates by B3LYP-D4 in C-PCM water, in PySCF, 3 runs (29 atoms): 391 to 470 s each on 8 vCPUs (Intel Xeon).", "vibrations by B3LYP-D4 in C-PCM water, in PySCF, 6 runs (19 to 29 atoms): 385 to 1,016 s each on 16 vCPUs (AMD EPYC, Intel Xeon).", "def2-TZVPD single points in PySCF, in four functionals in SMD water, and in ωB97M-V also in C-PCM and a vacuum, 13 runs (2 to 29 atoms): 11 to 1,534 s each on 4 vCPUs (AMD EPYC).", "search by a learned potential (OrbMol-v2) plus a model of solvation, 4 runs (2 to 10 atoms): 11 to 237 s each on 4 vCPUs (AMD EPYC).", "relaxation of the lowest candidates by B3LYP-D4 in C-PCM water, in PySCF, 5 runs (2 to 19 atoms): 12 to 289 s each on 4 vCPUs (AMD EPYC, Intel Xeon).", "vibrations by B3LYP-D4 in C-PCM water, in PySCF, 4 runs (2 to 10 atoms): 7 to 106 s each on 4 vCPUs (AMD EPYC).", "search by a learned potential (OrbMol-v2) plus a model of solvation (19 atoms): 645 s on 16 vCPUs (AMD EPYC)."]}